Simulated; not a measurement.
{"formula": "K2Pd2US4", "space_group": "C2/m", "property": "relaxed structure and formation energy", "method": {"name": "r²SCAN", "program": "dft", "known_error": "On compounds of Pa to Cm in our tests, with or without rVV10, it missed over 50 measured formation enthalpies by 0.07 to 0.08 eV per atom and 147 volumes by 2.2% on average. Its competing phases and elements may have used any of our builds. Put on one zero, their energies agreed within 0.13 meV per atom in nine of ten, but about one magnetic run in fifty ended in another state."}, "notes": ["A learned potential took the relaxation's first steps, and DFT finished it. No distortion of lower symmetry was looked for, except any that an order of spins or orbitals brings, so the crystal may be unstable against one.", "The values with spin–orbit coupling rest on a further run, with no atom moved and the spins started along c. All the others leave it out. With Pa to Cm we haven't tested the coupling's effect on the formation energy against measurement, and it can differ much between functionals and between programs.", "The hull is built from a list of measured and predicted phases of these elements, in the same method. Most of those were relaxed by a learned potential and then loosely by DFT, which in a few left the potential's cell as it was.", "In our tests the cohesive energies of 22 transition metals missed by 0.4 eV per atom on average, and a compound carries its elements' errors in proportion.", "In our tests the cohesive energies of Th to Cm missed by up to 1 eV per atom.", "A label such as S1 counts that element's sites, in the structure's order.", "The formation energy is relative to bcc K, fcc Pd (ferromagnetic in r²SCAN, unlike the real metal; the moments lower that metal by about 10 meV per Pd atom), α-U and orthorhombic S₈.", "Our list of phases has no other structure of this formula, so none was compared.", "A partly filled 5f shell has several states in r²SCAN, and a calculation can end in one that is up to 0.1 eV per atom above the lowest, with another gap and another ranking of the magnetic orders. In our tests, r²SCAN's volumes for metals with moments on uranium ran from 4% too small to 7% too large.", "The moments on uranium are the spins alone, without the orbital moment, which opposes the spin and is usually as large or larger. The real moments on uranium, and their order, may be quite different, and in many such metals they vanish.", "Uranium has no stable isotope, so this crystal is radioactive.", "r²SCAN can give a metal moments that are too large, or that the real one lacks, and can choose the wrong order."], "caution": "Some of these results are doubtful; see the notes after them.", "values": {"formation_energy_eV_per_atom": -1.244, "energy_above_hull_meV_per_atom": 47, "cohesive_energy_eV_per_atom": 4.26, "band_gap_eV": 0.0, "states_at_fermi_level_per_eV_per_atom": 0.19, "unenhanced_sommerfeld_coefficient_mJ_per_K2_per_mol_of_atoms": 0.44, "density_g_per_cm3": 5.3, "volume_Å3_per_atom": 22.88, "magnetic_order": "antiferromagnetic", "kind_of_order_is_decided_in_this_method": true, "net_moment_μB_per_formula_unit": 0.0, "formation_energy_with_spin_orbit_eV_per_atom": -1.249, "band_gap_with_spin_orbit_eV": 0.0, "states_at_fermi_level_with_spin_orbit_per_eV_per_atom": 0.29, "dimensions_of_bonding": 3, "is_polar": false, "nearest_neighbours_Å": {"Pd–S": 2.38, "U–S": 2.65, "K–S": 3.25}, "neighbours": {"K": "7 S at 3.25 to 3.39 Å and 1 Pd at 3.32 Å", "Pd": "4 S (2 at 2.38, 1 at 2.55 and 1 at 2.71 Å), 2 Pd at 2.75 Å, 1 K at 3.32 Å and 2 U at 3.35 Å [PdS₄ tetrahedron, uneven bonds, angles 103 to 115°]", "U": "6 S (2 at 2.65 and 4 at 2.71 Å) and 4 Pd at 3.35 Å [US₆ octahedron, angles 85 to 95°]", "S1": "3 Pd (2 at 2.38 and 1 at 2.71 Å), 1 U at 2.65 Å and 3 K (2 at 3.25 and 1 at 3.26 Å)", "S2": "1 Pd at 2.55 Å, 2 U at 2.71 Å and 4 K (2 at 3.32 and 2 at 3.39 Å)"}, "shortest_distances_of_other_pairs_Å": {"K–K": 3.69, "U–U": 3.98}, "lowest_mixture_of_other_formulas": [{"formula": "K2US3", "space_group": "C2/m", "share_of_atoms": 0.556, "formation_energy_eV_per_atom": -1.766, "structure_is_by_analogy": true}, {"formula": "Pd3S", "space_group": "Cmcm", "share_of_atoms": 0.222, "formation_energy_eV_per_atom": -0.27, "structure_is_from": "the Materials Project"}, {"formula": "K2Pd3US6", "space_group": "Fmmm", "share_of_atoms": 0.222, "formation_energy_eV_per_atom": -1.127, "structure_is_from": "the Materials Project"}], "energy_above_that_mixture_meV_per_atom": 47}, "structure": {"cell": {"a": 14.526, "b": 3.981, "c": 7.58, "beta": 110.02}, "sites": [["K", "4i", 0.1347, 0, 0.5702], ["Pd", "4i", 0.3123, 0, 0.9858], ["U", "2a", 0, 0, 0], ["S", "4i", 0.1906, 0, 0.1885], ["S", "4i", 0.484, 0, 0.2305]], "relaxed_in": "r²SCAN", "before_relaxation": {"source": "a calculated one from the Alexandria database", "space_group": "C2/m", "cell": {"a": 14.501, "b": 3.968, "c": 7.616, "beta": 109.74}, "sites": [["K", "4i", 0.1354, 0, 0.5726], ["Pd", "4i", 0.319, 0, 0.9965], ["U", "2a", 0, 0, 0], ["S", "4i", 0.1894, 0, 0.1853], ["S", "4i", 0.4868, 0, 0.2316]]}}, "notes_on_the_results": {"notes": ["The states at the Fermi level are averaged over about 0.1 eV. Its bands overlap so little that this average may be what gives it most of them, so they and the Sommerfeld coefficient are only rough.", "Through its 4 S, Pd shares edges with 2 Pd and 2 U, and corners with 2 Pd (Pd–S–Pd 113°) and 1 U. Through its 6 S, U shares edges with 4 Pd and 2 U, and corners with 2 Pd. That count leaves out K.", "It has no gap, as the valence and conduction bands overlap, by at least 0.08 eV. DFT can miss strong correlation in the 5f bands of uranium, so the real states at the Fermi level may be quite different.", "With spin–orbit coupling it has no gap, as the valence and conduction bands overlap by at least 0.07 eV. Without it there is none, as they overlap by at least 0.08 eV. The two overlaps come from different k-points, so a change in them needn't all be the coupling's.", "Its bands, in r²SCAN, touch or overlap only slightly, and that functional can close a real gap."]}, "run_times": {"relaxation_and_ground_state": ["The learned potential PET-OMat, first guess at the structure, which DFT may not use (9 atoms): 7 s on 4 vCPUs (AMD EPYC).", "r²SCAN single point, 2 runs (9 atoms): 17 s (160 k-points, light settings) and 27 s (60 k-points, spin-polarised) on 4 vCPUs (Intel Xeon).", "r²SCAN single point, 6 runs (spin-polarised): from 14 s (9 atoms, 192 k-points, light settings) to 3.8 min (36 atoms, 48 k-points, light settings) on 16 vCPUs, summing to 5.9 min.", "r²SCAN relaxation, 2 runs (spin-polarised): 76 s (9 atoms, 200 k-points, 8 steps) and 5.2 min (18 atoms, 112 k-points, 6 steps) on 16 vCPUs.", "r²SCAN single point, 4 runs (spin-polarised, light settings): from 23 s (9 atoms, 160 k-points) to 49 s (18 atoms, 80 k-points) on 16 vCPUs, summing to 2.3 min.", "r²SCAN single point with band energies, 2 runs (18 atoms, 252 k-points, spin-polarised): 80 s (bands at 29 k-points) and 2.0 min (bands at 314 k-points) on 16 vCPUs (Intel Xeon).", "r²SCAN single point with density of states (18 atoms, 60 k-points, 480-point k-mesh for the density of states, spin-polarised): 2.5 min on 16 vCPUs (AMD EPYC).", "r²SCAN+SOC single point with density of states (18 atoms, 60 k-points, 480-point k-mesh for the density of states): 22 min on 16 vCPUs (Intel Xeon).", "r²SCAN+SOC single point with band energies (18 atoms, 60 k-points, bands at 12 k-points): 2.2 min on 16 vCPUs (Intel Xeon).", "Together these used 12 vCPU-hours."]}}